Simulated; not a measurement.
{"formula": "Mg12ZnIn3", "space_group": "P4/mmm", "property": "plasma frequency and Fermi velocity", "method": {"name": "r²SCAN", "program": "The DFT code and BoltzTraP2 26.3.1", "known_error": "In our tests on 28 metals, its plasma frequencies missed the measured ones by 13% in the median and were mostly too high, most of all in the magnets Fe and FeSn, at 1.7 and 2.6 times the measured."}, "notes": ["BoltzTraP2 interpolated the bands from 7200 irreducible k-points. The sums over the Fermi surface are at 300 K, without spin–orbit coupling. The plasma frequency is Drude's, unscreened. All electrons are taken to have one mean free path λ, which isn't calculated. Correlations that make electrons heavier are left out."], "values": {"plasma_frequency_eV": 7.06, "rms_fermi_velocity_1e5_m_per_s": 10.5, "resistivity_times_mean_free_path_1e-16_ohm_m2": 10.8, "lowest_plasma_frequency_eV": 6.49, "highest_plasma_frequency_eV": 7.33, "resistivity_times_mean_free_path_along_best_axis_1e-16_ohm_m2": 10.1, "resistivity_times_mean_free_path_along_worst_axis_1e-16_ohm_m2": 12.5}, "structure": {"cell": {"a": 4.436, "c": 17.576}, "sites": [["Mg", "1a", 0, 0, 0], ["Mg", "1b", 0, 0, 0.5], ["Mg", "2g", 0, 0, 0.245], ["Mg", "4i", 0, 0.5, 0.1173], ["Mg", "4i", 0, 0.5, 0.3726], ["Zn", "1c", 0.5, 0.5, 0], ["In", "1d", 0.5, 0.5, 0.5], ["In", "2h", 0.5, 0.5, 0.2449]], "relaxed_in": "r²SCAN", "starting_structure": "a calculated one from the Alexandria database"}, "ground_state": {"method": "r²SCAN", "program": "dft", "energy_above_hull_meV_per_atom": 15, "magnetic_order": "none"}, "notes_on_the_results": {"notes": ["The plasma frequency is 7.33 eV in the ab plane and 6.49 along c, with a root mean square of 7.06. On their own k-mesh, these sums have 0.37 states per eV and atom at the Fermi level.", "The resistivity times λ is 10.1 × 10⁻¹⁶ Ω m² in the ab plane and 12.5 along c, with a harmonic mean of 10.8."]}, "run_times": {"this_property": ["r²SCAN single point with band energies, 18 runs (16 atoms, 243 k-points): from 10 s (bands at 40 k-points) to 69 s (bands at 1,440 k-points) on 16 vCPUs, summing to 12 min.", "BoltzTraP2, band interpolation and Boltzmann transport, 6 runs (16 atoms): from 9 s (12 bands, 40 irreducible k-points) to 79 s (13 bands, 2,673 irreducible k-points) on 4 vCPUs (AMD EPYC), summing to 2.5 min.", "BoltzTraP2, band interpolation and Boltzmann transport (16 atoms, 13 bands, 7,200 irreducible k-points): 6.9 min on 32 vCPUs (AMD EPYC).", "Together these used 7.0 vCPU-hours."]}}